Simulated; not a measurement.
{"formula": "Na2AgPdF6", "space_group": "P1", "property": "electric field gradients and quadrupole couplings", "method": {"name": "r²SCAN", "program": "dft", "known_error": "In our tests on 74 crystals, none a known magnet or with a U, 83 quadrupole couplings lay typically 10% from the measured ones, but small ones can be far off, and in four salts with nearly degenerate d orbitals Fe's Mössbauer splittings were mostly 1.6 to 3 times too large."}, "notes": ["The gradients are for atoms at rest. Vzz is the tensor's principal value of largest size. A coupling is the size of eQVzz/h, for the isotope's tabulated quadrupole moment Q (Stone, IAEA, INDC(NDS)-0833, 2021). A site's number counts its element's sites in the structure's order.", "The gradients are those of the magnetic state, whose order, uneven filling of the orbitals or slight distortion can give a site a gradient or an asymmetry that the structure's symmetry forbids. Where it makes a site's atoms differ, the largest is given. An NQR line leaves out the hyperfine field of that order, which would split it.", "The remaining notes are on the crystal's structure and ground state.", "r²SCAN can choose the wrong magnetic order, or give one to a crystal that really has none."], "caution": "The crystal's structure or ground state is in some doubt; see the notes after the results.", "structure": {"cell": {"a": 5.642, "b": 5.665, "c": 5.987, "alpha": 62.95, "beta": 62.41, "gamma": 60.94}, "sites": [["Na", "1a", 0, 0, 0], ["Na", "1a", 0.4871, 0.4808, 0.5293], ["Ag", "1a", 0.2014, 0.1961, 0.3903], ["Pd", "1a", 0.6925, 0.6884, 0.9162], ["F", "1a", 0.047, 0.7842, 0.7039], ["F", "1a", 0.3384, 0.6003, 0.1524], ["F", "1a", 0.4184, 0.0676, 0.6928], ["F", "1a", 0.6044, 0.8913, 0.157], ["F", "1a", 0.7914, 0.4498, 0.7015], ["F", "1a", 0.8886, 0.3093, 0.1945]], "relaxed_in": "r²SCAN", "starting_structure": "a calculated one from the Alexandria database"}, "values": {"sites": {"Na1": {"Vzz_1e21_V_per_m2": 0.77, "asymmetry": 0.12, "Vzz_axis": "at 74° to its shortest bond (to F)", "isotope": "23Na", "quadrupole_coupling_size_MHz": 1.93, "highest_NQR_line_MHz": 0.968}, "Na2": {"Vzz_1e21_V_per_m2": 0.5, "asymmetry": 0.15, "Vzz_axis": "at 69° to its shortest bond (to F)", "isotope": "23Na", "quadrupole_coupling_size_MHz": 1.25, "highest_NQR_line_MHz": 0.628}, "Ag": {"Vzz_1e21_V_per_m2": -5.25, "asymmetry": 0.14}, "Pd": {"Vzz_1e21_V_per_m2": null}, "F1": {"Vzz_1e21_V_per_m2": 16.3, "asymmetry": 0.1}, "F2": {"Vzz_1e21_V_per_m2": 16.3, "asymmetry": 0.09}, "F3": {"Vzz_1e21_V_per_m2": 10.1, "asymmetry": 0.2}, "F4": {"Vzz_1e21_V_per_m2": 16.3, "asymmetry": 0.1}, "F5": {"Vzz_1e21_V_per_m2": 16.3, "asymmetry": 0.08}, "F6": {"Vzz_1e21_V_per_m2": 9.65, "asymmetry": 0.2}}}, "ground_state": {"method": "r²SCAN", "program": "dft", "energy_above_hull_meV_per_atom": 27, "magnetic_order": "ferromagnetic"}, "notes_on_the_results": {"notes": ["In 10²¹ V/m², Vzz comes out as −14.2 (asymmetry 0.02) at Pd. That isn't given as a value, since it's what is left of large parts that cancel, on which our codes have disagreed.", "The remaining notes are on the crystal's structure and ground state.", "Without a U, the gap in r²SCAN of a compound with moments on an open d shell can be several times too narrow."]}, "run_times": {"this_property": ["r²SCAN single point with electric field gradients (10 atoms, 336 k-points, spin-polarised): 48 s on 16 vCPUs (Intel Xeon)."]}}